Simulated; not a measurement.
{"formula": "C13H8AgF3N2O3S2", "space_group": "P-1", "property": "point defect", "of": {"defect": "Cl on F's site", "site": ["F", "2i", 0.3308, 0.9179, 0.9122]}, "method": {"name": "r²SCAN+rVV10 supercell at one k-point, searched from several starting structures in PBEsol, relaxed in VASP, given its energies by single points in our DFT code, corrected for its size, and set against HSE06's band edges", "program": "VASP 6.6.1 for the supercells' structures, with our DFT code for their energies, our DFT code for the band edges and the permittivity, and pydefect 0.10.1 for the correction", "known_error": "This sort of defect wasn't checked systematically, but donors' levels deeper than 0.1 eV were 0.4 eV from measured ones on average, and anion vacancies' 0.6 eV; formation energies were 0.5 eV off for Schottky and Frenkel pairs, nearly all in halides, and a like calculation of neutral oxygen vacancies was 0.8 eV off. All those tests but the oxygen vacancies' had VASP's energies for the supercells, and not our DFT code's. The cells weren't relaxed again in our DFT code, which would usually change the energies only slightly."}, "notes": ["Charges from +2 to −2 were calculated, in a supercell of 128 atoms whose images lie 11.4 Å apart. There, at one mean-value k-point, away from Γ, VASP relaxed 16 defect structures with PBEsol, and then, with r²SCAN+rVV10, the best at each charge that the defect held. A relaxation stops, often at its first step in the second functional, once it is predicted to gain under 4 meV more in the first or 8 meV in the second, and that gain is counted. One that runs out of steps may have up to 50 meV left. The size correction (after Kumagai and Oba) uses a static permittivity of 3.4 to 4.6 by axis. Of three sites it is on the one that is lowest at a charge of 0, by 0.01 and 0.07 eV in PBEsol. Its other charges were started only there, and on another site its levels may differ.", "An electron that might trap itself beside it wasn't sought. Only the nearest neighbours are listed, so longer bonds may be left out. HSE06 often makes so wide a gap too narrow, by a few tenths of an eV or, in the widest, by over 2 eV, so levels may lie further from one edge or both than is given, and one just inside the true gap may be missed. The edges' error also passes into the formation energies of charged states, and of those with a shallow or localised carrier.", "The remaining notes are on the crystal's structure and ground state.", "r²SCAN+rVV10 puts Cu's and Ag's filled d levels too high, so such a compound's gap is typically 0.6 to 1.1 eV too narrow, and can close."], "caution": "Some of these results are doubtful; see the notes after them.", "structure": {"cell": {"a": 7.96, "b": 9.724, "c": 10.218, "alpha": 110.65, "beta": 100.42, "gamma": 97.08}, "sites": [["Ag", "2i", 0.2142, 0.3489, 0.3733], ["C", "2i", 0.0125, 0.9818, 0.1951], ["C", "2i", 0.0036, 0.7646, 0.3216], ["C", "2i", 0.1, 0.1565, 0.8742], ["C", "2i", 0.1054, 0.2633, 0.811], ["C", "2i", 0.1227, 0.0123, 0.3291], ["C", "2i", 0.1188, 0.9028, 0.3901], ["C", "2i", 0.2488, 0.5283, 0.1767], ["C", "2i", 0.3257, 0.6336, 0.1313], ["C", "2i", 0.3305, 0.1374, 0.5305], ["C", "2i", 0.3881, 0.7998, 0.833], ["C", "2i", 0.4377, 0.6383, 0.4013], ["C", "2i", 0.4667, 0.7437, 0.2255], ["C", "2i", 0.474, 0.2534, 0.6361], ["O", "2i", 0.1065, 0.6209, 0.8111], ["O", "2i", 0.113, 0.7081, 0.6149], ["O", "2i", 0.2898, 0.5266, 0.6436], ["N", "2i", 0.2407, 0.1446, 0.4125], ["N", "2i", 0.3042, 0.5306, 0.3096], ["H", "2i", 0.0147, 0.0667, 0.149], ["H", "2i", -0.0004, 0.682, 0.37], ["H", "2i", 0.1371, 0.4414, 0.1077], ["H", "2i", 0.187, 0.1818, 0.9781], ["H", "2i", 0.1964, 0.3701, 0.8654], ["H", "2i", 0.2735, 0.6295, 0.0243], ["H", "2i", 0.4743, 0.639, 0.5091], ["H", "2i", 0.4694, 0.1739, 0.8081], ["S", "2i", 0.2033, 0.6463, 0.7115], ["S", "2i", 0.2726, 0.9706, 0.5525], ["F", "2i", 0.3308, 0.9179, 0.9122], ["F", "2i", 0.4863, 0.7522, 0.9232], ["F", "2i", 0.4915, 0.8459, 0.7605]], "relaxed_in": "r²SCAN+rVV10", "starting_structure": "a measured one from the Crystallography Open Database"}, "values": {"host_band_gap_eV": 3.41, "stable_charges": [0], "transition_levels": [], "formation_energy_with_fermi_level_at_valence_band_top_eV": {"0": 0.58}, "formation_energy_with_fermi_level_in_mid_gap_eV": 0.58, "growth_for_these_energies": {"chemical_potentials_from_elements_at_0_K_eV": {"Cl": -1.34, "F": -2.93}, "in_equilibrium_with": ["the phases into which the crystal would decompose, in its place", "elemental C", "H₂ gas at 1000 K and 1 bar", "solid CO₂ from the Materials Project", "solid NH₄HF₂ from the Materials Project", "solid C₃H₃O₃N₃ from the Materials Project", "solid NH₄Cl from the Materials Project"]}}, "ground_state": {"method": "r²SCAN+rVV10", "program": "our DFT code", "energy_above_hull_meV_per_atom": 294, "magnetic_order": "none"}, "notes_on_the_results": {"notes": ["Aligned by the mean electrostatic potential, HSE06's valence-band top lies 0.54 eV below r²SCAN+rVV10's, and its conduction-band bottom 0.39 eV above r²SCAN+rVV10's, whose gap is 2.48 eV with the supercell's settings. Unless it is said below, a deep level stays put while those edges move, so its depth changes by that edge's shift.", "The formation energies and levels are from single points in our DFT code with r²SCAN+rVV10, at the same k-point, on the structures that VASP relaxed: the perfect cell's and the defect's at a charge of 0. The elements' energies are our DFT code's too, as the chemical potentials are. The structures, the spins and the orbitals that decide which states count are VASP's. So are r²SCAN's own gap and band edges above.", "The defect is neutral at every Fermi level, with no level in the gap.", "At a charge of 0, it has 1 C at 1.76 Å, where F had 1 C at 1.34 Å, and lies 0.7 Å off the site.", "By these energies the crystal can't form from F₂, H₂, N₂ and O₂ at 1000 K and 1 bar (−1.09 eV for F, −0.71 eV for H, −1.03 eV for N and −1.10 eV for O), so, of the growths that its competing phases allow, the one that needs the least of those gases is taken, whether or not it is the best. These energies put the crystal 294 meV per atom above its competing phases of other formulas, so it is taken as level with them, which narrows the chemical potentials' range or fixes them.", "No growth is in equilibrium with so unstable a crystal. Its own atoms' chemical potentials are on average 0.29 eV higher than those that are used, and one element's may be many times that, which would shift the formation energies, but not the levels. The supercell's shape and volume were held, and the strain around this Cl reaches its images, so the formation energies may be too high or too low.", "The remaining notes are on the crystal's structure and ground state.", "Its volume ends 6% smaller than in the measured structure from which it began. The calculation leaves out thermal and zero-point expansion."]}, "run_times": {"this_property": ["Our DFT code, r²SCAN single point, 2 runs (64 atoms): 12 s (18 k-points) and 35 s (80 k-points) on 16 vCPUs (AMD EPYC).", "Our DFT code, r²SCAN single point with band energies, 3 runs (64 atoms): from 25 s (36 k-points, bands at 4 k-points) to 35 s (18 k-points, bands at 65 k-points) on 16 vCPUs, summing to 86 s.", "Our DFT code, HSE06 single point with band energies (64 atoms, 12 k-points, bands at 2 k-points): 6.7 min on 32 vCPUs (Intel Xeon).", "Our DFT code, r²SCAN DFPT Γ-point phonons, permittivity and Born charges with their ground state (64 atoms, 36 k-points, further k-points of its own for the field's response): 3.7 min on 16 vCPUs (AMD EPYC).", "pydefect, finite-size charge corrections, 11 runs: 2 to 4 s each on 4 vCPUs, summing to 26 s.", "Our DFT code, r²SCAN+rVV10 single point, 2 runs (128 atoms, 1 k-point): 32 to 40 s each on 4 vCPUs (Intel Xeon).", "Our DFT code, r²SCAN+rVV10 single point with band energies (64 atoms, 36 k-points, bands at 4 k-points): 90 s on 4 vCPUs (Intel Xeon).", "Its runs, timed or not, include those on the perfect crystal, and any on an element, but not those behind its hull of competing phases."]}}